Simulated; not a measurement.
{"formula": "CoFeTa4O12", "space_group": "Cmmm", "property": "phonon spectrum", "method": {"name": "harmonic phonons by finite displacements in r²SCAN+U", "program": "The DFT code for the forces and phonopy 4.13 for the dynamical matrices, with our own scripts for the force constants, their interpolation and the sums", "known_error": "In our tests of r²SCAN on magnetic insulators, mostly with a U, the highest optical frequency at Γ, without any longitudinal shift, was typically 1% from the measured one and at worst 35% (17 crystals), and the entropy, which lacks the spins' part, up to 22% too low (4). Those tests had phonopy's usual interpolation, and not this one, which hasn't been tested against measurement. It's least sure for the softest sound waves, which it can make too stiff or too soft, and so for the displacements, above all in layers, chains or molecules."}, "notes": ["The force constants are from frozen waves at 8 distinct wavevectors, on a superlattice that is at least 9 Å across.", "Its magnetic state has less symmetry than its space group, as has any distortion that comes with it, which can split modes, and where it makes two kinds of one named point, the softer is listed.", "The LO–TO splitting is from Born charges and ε∞ found by perturbation theory with PBEsol+U, on the crystal as relaxed in PBEsol+U, with a U of 3.32 eV on Co and 3.5 eV on Fe, so the longitudinal modes and the highest frequency are less sure than the rest.", "On a superlattice under 10 Å across the displacements may be off by 5% or more, since it has few of the long waves on which they rest.", "The sums over the modes are given whether or not the crystal survives to each temperature, and leave out anharmonicity, thermal expansion and the spins' part.", "An instability between the calculated wavevectors could be missed, as could a weak one to a uniform strain.", "The Debye temperature is that of a Debye spectrum with the same mean frequency, and can lie far from the usual one, which rests on the sound waves.", "Wavevectors q are in the reciprocal axes of the conventional cell.", "The values leave out spin–orbit coupling.", "The remaining notes are on the crystal's structure and ground state.", "In our tests on oxides, the gap in r²SCAN with a U missed measured ones by 0.5 eV on average, and was about as often too wide as too narrow.", "r²SCAN+U can choose the wrong magnetic order, or give one to a crystal that really has none."], "values": {"has_imaginary_modes": false, "highest_frequency_cm-1": 889, "optical_frequencies_at_gamma_cm-1": [32, 36, 120, 124, 130, 130, 167, 182, 189, 190, 193, 206, 206, 207, 221, 224, 227, 236, 239, 242, 242, 242, 283, 301, 304, 311, 389, 405, 408, 415, 425, 428, 429, 444, 451, 461, 493, 496, 516, 540, 570, 572, 575, 577, 625, 637, 670, 671, 688, 866, 889], "frequencies_at_zone_boundary_cm-1": {"q = (1, 0, 0)": [28, 33, 57, 62, 89, 90, 110, 116, 131, 148, 190, 193, 202, 207, 226, 227, 228, 231, 241, 243, 268, 272, 282, 299, 304, 312, 319, 324, 325, 331, 359, 360, 384, 401, 430, 436, 443, 450, 450, 459, 495, 506, 510, 513, 567, 571, 571, 576, 666, 667, 818, 822, 837, 841], "q = (0, 0, 1/2)": [33, 34, 51, 53, 98, 109, 111, 113, 148, 150, 163, 164, 178, 182, 182, 212, 218, 223, 226, 232, 236, 242, 254, 263, 271, 277, 298, 304, 390, 408, 418, 419, 423, 428, 438, 438, 452, 458, 488, 491, 514, 516, 558, 560, 586, 588, 630, 631, 670, 671, 685, 697, 881, 883], "q = (1, 0, 1/2)": [35, 38, 61, 67, 106, 110, 120, 121, 139, 154, 181, 183, 185, 192, 201, 204, 231, 241, 243, 251, 254, 263, 300, 303, 304, 312, 323, 325, 329, 344, 385, 385, 404, 410, 412, 415, 416, 425, 480, 485, 495, 497, 501, 504, 552, 554, 585, 588, 666, 667, 826, 826, 829, 834], "q = (1/2, 1/2, 0)": [49, 53, 110, 110, 116, 118, 124, 124, 128, 131, 155, 161, 184, 191, 221, 222, 227, 230, 250, 254, 256, 257, 259, 264, 295, 297, 309, 319, 362, 365, 376, 378, 402, 403, 404, 408, 455, 456, 459, 468, 519, 522, 555, 564, 598, 603, 618, 619, 648, 648, 807, 812, 842, 849], "q = (1/2, 1/2, 1/2)": [58, 60, 99, 99, 112, 112, 125, 128, 140, 145, 172, 181, 183, 185, 216, 222, 224, 224, 227, 227, 236, 250, 270, 271, 277, 285, 325, 332, 365, 368, 381, 384, 398, 400, 414, 414, 443, 448, 490, 497, 500, 503, 560, 567, 587, 592, 624, 624, 648, 648, 818, 821, 828, 838]}, "dispersion_cm-1": {"(ζ, 0, 0)": {"ζ = 0": [0, 0, 0, 32, 36, 120, 125, 130, 130, 167, 182, 189, 190, 193, 206, 207, 221, 224, 227, 236, 239, 242, 242, 242, 283, 300, 304, 311, 341, 389, 405, 407, 415, 428, 429, 430, 444, 451, 461, 496, 516, 534, 540, 570, 575, 577, 625, 637, 670, 671, 688, 782, 866, 889], "ζ = 1/2*": [47, 48, 54, 74, 115, 116, 120, 125, 130, 164, 165, 181, 185, 193, 224, 226, 229, 233, 239, 249, 254, 271, 272, 277, 279, 288, 302, 319, 338, 362, 373, 396, 400, 413, 420, 427, 443, 458, 460, 492, 510, 514, 527, 571, 574, 574, 602, 608, 643, 673, 768, 822, 844, 866], "ζ = 1": [28, 33, 57, 62, 89, 90, 110, 116, 131, 148, 190, 193, 202, 207, 226, 227, 228, 231, 241, 243, 268, 272, 282, 299, 304, 312, 319, 324, 325, 331, 359, 360, 384, 401, 430, 436, 443, 450, 450, 459, 495, 506, 510, 513, 567, 571, 571, 576, 666, 667, 818, 822, 837, 841]}, "(0, ζ, 0)": {"ζ = 0": [0, 0, 0, 32, 36, 120, 124, 130, 130, 167, 182, 189, 190, 193, 206, 206, 207, 221, 227, 236, 239, 242, 242, 242, 283, 301, 304, 311, 349, 389, 405, 407, 415, 425, 429, 430, 444, 451, 461, 493, 516, 533, 540, 572, 575, 577, 625, 637, 670, 671, 688, 787, 866, 889], "ζ = 1/2*": [45, 51, 53, 76, 114, 119, 119, 123, 129, 154, 164, 177, 190, 199, 222, 223, 231, 243, 244, 246, 252, 254, 265, 280, 281, 292, 298, 324, 345, 356, 381, 395, 398, 407, 415, 430, 440, 452, 468, 489, 508, 512, 532, 572, 574, 575, 602, 606, 644, 673, 766, 820, 847, 871], "ζ = 1": [28, 33, 57, 62, 89, 90, 110, 116, 131, 148, 190, 193, 202, 207, 226, 227, 228, 231, 241, 243, 268, 272, 282, 299, 304, 312, 319, 324, 325, 331, 359, 360, 384, 401, 430, 436, 443, 450, 450, 459, 495, 506, 510, 513, 567, 571, 571, 576, 666, 667, 818, 822, 837, 841]}, "(0, 0, ζ)": {"ζ = 0": [0, 0, 0, 32, 36, 120, 124, 130, 130, 167, 182, 189, 190, 193, 206, 206, 207, 221, 224, 228, 236, 239, 242, 242, 242, 301, 304, 311, 389, 405, 407, 415, 425, 428, 429, 444, 451, 461, 493, 496, 511, 516, 570, 572, 575, 577, 625, 637, 670, 671, 672, 690, 873, 889], "ζ = 1/4*": [26, 26, 37, 41, 60, 113, 122, 127, 135, 164, 169, 171, 184, 188, 206, 207, 213, 215, 225, 234, 239, 243, 244, 247, 256, 300, 301, 304, 390, 408, 410, 422, 424, 426, 428, 448, 454, 454, 491, 494, 513, 516, 563, 564, 582, 584, 626, 635, 670, 671, 678, 694, 876, 887], "ζ = 1/2": [33, 34, 51, 53, 98, 109, 111, 113, 148, 150, 163, 164, 178, 182, 182, 212, 218, 223, 226, 232, 236, 242, 254, 263, 271, 277, 298, 304, 390, 408, 418, 419, 423, 428, 438, 438, 452, 458, 488, 491, 514, 516, 558, 560, 586, 588, 630, 631, 670, 671, 685, 697, 881, 883]}}, "density_of_states": {"bin_width_cm-1": 50, "percent_of_modes": [2, 5, 10, 8, 12, 11, 4, 7, 9, 6, 6, 7, 3, 3, 0, 1, 4, 2]}, "mean_frequency_cm-1": 360, "mean_frequency_by_element_cm-1": {"Co": 194, "Fe": 196, "Ta": 167, "O": 452}, "debye_temperature_of_the_mean_frequency_K": 691, "widest_gap_cm-1": 0, "zero_point_energy_meV_per_atom": 67.0, "vibrational_free_energy_meV_per_atom": {"50 K": 67, "100 K": 65, "200 K": 56, "298 K": 39, "600 K": -49, "1000 K": -220}, "vibrational_entropy_J_per_K_mol_atoms": {"50 K": 1.6, "100 K": 5.2, "200 K": 13.1, "298 K": 19.9, "600 K": 34.8, "1000 K": 46.9}, "isochoric_heat_capacity_J_per_K_mol_atoms": {"50 K": 3.0, "100 K": 7.9, "200 K": 15.1, "298 K": 19.0, "600 K": 23.1, "1000 K": 24.2}, "isochoric_specific_heat_at_298_K_J_per_g_K": 0.332, "mean_on_site_force_constant_N_per_m": {"Co": 147, "Fe": 141, "Ta": 447, "O": 227}, "rms_displacement_along_one_axis_at_298_K_Å": {"Co": 0.072, "Fe": 0.073, "Ta": 0.072, "O": 0.076}, "rms_displacement_along_one_axis_at_0_K_Å": {"Co": 0.041, "Fe": 0.042, "Ta": 0.029, "O": 0.054}, "rms_displacement_by_axis_at_298_K_Å": {"Co": {"a": 0.078, "b": 0.074, "c": 0.063}, "Fe": {"a": 0.075, "b": 0.077, "c": 0.068}, "Ta": {"a": 0.076, "b": 0.074, "c": 0.065}, "O": {"a": 0.079, "b": 0.078, "c": 0.071}}}, "structure": {"cell": {"a": 6.718, "b": 6.745, "c": 9.182}, "sites": [["Co", "2a", 0, 0, 0], ["Fe", "2c", 0.5, 0, 0.5], ["Ta", "4k", 0, 0, 0.3302], ["Ta", "4l", 0, 0.5, 0.1685], ["O", "4h", 0.1889, 0, 0.5], ["O", "4i", 0, 0.3119, 0], ["O", "8n", 0, 0.2932, 0.32], ["O", "8o", 0.2046, 0, 0.1769]], "relaxed_in": "r²SCAN+U (U = 2.3 eV on Co and 2.5 eV on Fe)", "starting_structure": "a calculated one from the Materials Project"}, "ground_state": {"method": "r²SCAN+U", "program": "dft", "energy_above_hull_meV_per_atom": 0, "magnetic_order": "antiferromagnetic", "kind_of_order_is_decided_in_this_method": false}, "notes_on_the_results": {"notes": ["For the interpolation, each force constant, apart from the dipoles' part, which is summed by Ewald's method, is shared among its pair's periodic images, with weights that fall as the seventh power of their distance, and the shares are then adjusted to meet Born and Huang's conditions of rotational invariance and zero stress. That leaves the modes at the superlattice's own wavevectors as they were calculated.", "The optical frequencies at Γ are without the shift of the longitudinal modes, which takes none above the highest.", "The zone's boundary is listed only where a wave doubles the cell. The softest mode there has 99% of its kinetic energy on Ta, and moves the atoms mostly along a. Ta moves furthest.", "The spectrum has no gap wider than 6 cm⁻¹.", "The forces are those of its calculated antiferromagnetic order at 0 K.", "The dispersion's lines are in the reciprocal axes of the conventional cell, and run from Γ up to the wave that doubles the primitive cell. A point with * is interpolated, which is least sure for the lowest branches, and can make a real mode imaginary, or an imaginary one real. At ζ = 0 the longitudinal modes have their shift for that direction. On a superlattice under 10 Å across, a low mode with * can be off by half or more, as one was in our test of HfVGe. The moments make some equivalent directions unlike. Each line is only one of those, and its indices don't say which."]}, "run_times": {"this_property": ["r²SCAN+U single point, 263 runs (spin-polarised): from 37 s (36 atoms, 64 k-points) to 5.0 min (72 atoms, 32 k-points) on 16 vCPUs (AMD EPYC), summing to 8.4 h.", "PBEsol+U single point, 2 runs (36 atoms, 24 k-points, spin-polarised): 45 to 56 s each on 4 vCPUs (AMD EPYC).", "PBEsol+U single point (36 atoms, 90 k-points, spin-polarised): 37 s on 16 vCPUs (AMD EPYC).", "PBEsol+U search for the lowest filling of the orbitals (36 atoms, 6 k-points, spin-polarised, light settings): 2.9 min on 4 vCPUs (AMD EPYC).", "PBEsol+U relaxation (36 atoms, 24 k-points, spin-polarised, 6 steps): 34 s on 16 vCPUs (AMD EPYC).", "PBEsol+U single point with band energies, 2 runs (36 atoms, 90 k-points, spin-polarised): 61 s (bands at 35 k-points) and 78 s (bands at 72 k-points) on 16 vCPUs (AMD EPYC).", "PBEsol+U DFPT permittivity and Born charges with their ground state (36 atoms, 32 k-points, further k-points of its own for the field's response, spin-polarised): 5.0 min on 16 vCPUs (AMD EPYC).", "phonopy, phonon spectrum and thermal properties from given force constants (18 atoms): 6 s on 4 vCPUs (AMD EPYC).", "phonopy, phonon spectrum and thermal properties from given force constants (18 atoms): 40 s on 1 vCPU (Intel Xeon).", "phonopy, phonon density of states from given force constants (18 atoms): 12 s on 1 vCPU (Intel Xeon).", "phonopy, phonon dispersion from given force constants (18 atoms): 1 s on 1 vCPU (Intel Xeon).", "Together these used 137 vCPU-hours."]}}